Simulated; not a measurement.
{"film": "amorphous In–Ga–Zn oxide (In:Ga:Zn = 5:1:6)", "defect": "one H in an oxygen vacancy", "method": "Plane-wave PAW DFT in VASP 6.6.1, with the potentials In_d, Ga_d_GW, Zn, O and H, at 450 eV, in a periodic amorphous cell of about 72 metal atoms, made self-consistent at the one k-point (¼, ¼, ¼). Each run begins with a rough one in PBEsol, which in a charged cell gives a BRMIX warning, as it starts from neutral atoms. Every run is a single point at a structure that r²SCAN relaxed in our DFT code, in a cell that a learned potential had quenched. A defect's structure is a minimum from a search about one site. It needn't be the lowest there, nor its charge the stable one. The cell has one defect for about 100 O, and a uniform background cancels any charge. Its O are matched to the perfect film's by the least movement, which also names any vacant site, and a distance from the defect is from the nearest of that site and its H. r²SCAN and LAK are meta-GGAs, and HSE06 is a screened hybrid. A quadrupole coupling, as NMR sees it, is C_Q = eQV_zz/h, where V_zz is the largest principal value in size of the electric field gradient at the nucleus, with the atoms at rest and no spin. η is that tensor's asymmetry, from 0 to 1, and near 1 the sign of C_Q means little. Q is 2.85783 for ²H, −25.58 for ¹⁷O, 772 for ¹¹⁵In, 107 for ⁷¹Ga and 122 for ⁶⁷Zn, in mb (Pyykkö, Mol. Phys. 116, 1328, 2018), the last good to 8%. The cores are frozen, so their polarisation is left out. The atoms described are any H, any hydroxyl's O, the nearest metal to any H on metal and, where electrons are trapped, the nearby metal or pair of metals whose spheres gain most s electrons in r²SCAN. Beside an H, those must also match the metals that hold the electrons in our DFT code. If that leaves no O or no metal, the most changed one is added, which is that within 4 Å whose 1s level the defect moves most, up or down. In, Ga and Zn count as bonded to O within 2.65, 2.35 and 2.5 Å, and to H within 2.45, 2.2 and 2.25, and H to O within 1.3.", "film's_making": "The film is modelled by 7 cubic, periodic and stoichiometric cells of 162 atoms, with no surface and no hydrogen of their own. A learned potential cooled each from a melt, at 10 K/ps from 1,900 to 700 K, at no pressure. 1 more of this film's cells was dropped for beginning to crystallise. r²SCAN relaxed the cells to zero pressure, though a cube keeps a shear stress of about 1 GPa, and aged them: it put a vacancy (neutral, and +2) or a proton at each O, or a hydride beside each metal atom, relaxed, undid that and relaxed again, and kept any form that was over 0.04 eV lower with no O–O or metal–metal bond. A wider search can still find lower ones. A sputtered or ALD film isn't made so, and its structure may differ.", "known_errors": "Against PySCF's r²SCAN with all electrons in 11 small molecules, the gradients at In, Ga and Zn were on average 10 to 12% too small with the usual potentials, and 2 to 4% with semicore ones, which free the next s and p shells. With either they were about 4% too small at O, and 3% too large at H. In four cells of amorphous InGaZnO₄, semicore potentials raised In's by 10%, Ga's by 9% and Zn's by 4%. No value here is corrected for that. In five defects' cells with the usual potentials, a cutoff of 600 eV or four k-points moved an element's in r²SCAN by under 1% on average. No larger cell was tried, and no second code has repeated a film.", "lab_check": "Against seven measured couplings of Zn, Ga and O in crystalline oxides and hydroxides, r²SCAN's median miss was 20%, which misses our bar of 15%, LAK's 20% and HSE06's 18%. r²SCAN's were 20 to 26% too small at three Ga, 43% at the one Zn, and up to 17% too large at three O. With semicore potentials, which we tried afterwards, its median miss was 18%. We found none at In or H, or in a film.", "series": "Quadrupole couplings: single H atoms in oxygen vacancies in amorphous In–Ga–Zn oxide (In:Ga:Zn = 5:1:6)", "cell": {"name": "cell 5, site 123", "atoms_with_no_defect": "In30 Ga6 Zn36 O90", "side_Å": 12.78, "film's_density_g/cm³": 6.14}, "charge": "+1", "hydrogen_is": "H on metal", "metals_about_the_vacant_site_in_the_perfect_film": "In3Ga", "atoms_within_4_Å_of_the_defect_or_described_below,_by_their_numbers_in_this_cell,_xyz_in_Å": "the vacant site: -0.26 0.19 0.02; H 161: 0.00 0.00 0.00; Ga 32: -0.21 -0.96 -1.29; In 21: 1.23 0.70 1.77; In 12: -2.59 0.37 0.30; O 119: -0.26 2.12 1.60; O 87: -2.06 -1.34 -0.91; O 138: 2.63 -0.02 0.50; In 6: -0.32 2.99 -0.32; O 158: 1.34 2.18 -1.25; O 149: -2.23 2.16 -0.60; O 72: 0.41 -2.68 -0.90; O 150: 0.12 -0.21 -2.91; O 85: -2.22 -0.32 2.14; Zn 46: 1.59 1.05 -2.79; O 108: 0.78 -0.51 3.45; In 13: -0.99 -1.63 3.16; In 16: -1.53 -3.39 -0.21", "nuclei": [{"nucleus": "²H of atom 161", "is": "an H on metal", "neighbours_(and_how_many_O_each_metal_has)": "Ga at 1.62 Å (3 O), In at 2.26 Å (4 O); nearest O at 2.62 and 2.67 Å", "C_Q_MHz": {"r²SCAN": 0.07, "LAK": 0.073, "HSE06": 0.072}, "η": {"r²SCAN": 0.11, "LAK": 0.11, "HSE06": 0.11}}, {"nucleus": "¹⁷O of atom 119", "is": "the most changed O within 4 Å", "neighbours_(and_how_many_O_each_metal_has)": "Zn at 1.86 Å (3 O), In at 2.07 Å (4 O), In at 2.11 Å (5 O)", "from_the_defect_Å": 2.5, "in_the_perfect_film": "Zn at 1.82 Å (3 O), In at 2.09 Å (5 O), In at 2.10 Å (5 O)", "moved_from_there_Å": 0.19, "in_the_perfect_film_in_r²SCAN": {"C_Q_MHz": 4.0, "η": 0.79}, "C_Q_MHz": {"r²SCAN": 4.31, "LAK": 4.01, "HSE06": 4.51}, "η": {"r²SCAN": 0.15, "LAK": 0.17, "HSE06": 0.15}}, {"nucleus": "⁷¹Ga of atom 32", "is": "the nearest metal to an H on metal", "neighbours": "O at 1.82, 1.87 and 1.92 Å; H at 1.62 Å; nearest metal In at 2.96 Å", "from_the_defect_Å": 1.62, "in_the_perfect_film": "O at 1.82, 1.83, 1.86 and 1.94 Å; nearest metal In at 2.97 Å", "moved_from_there_Å": 0.11, "in_the_perfect_film_in_r²SCAN": {"C_Q_MHz": 22.3, "η": 0.46}, "C_Q_MHz": {"r²SCAN": 18.1, "LAK": 18.1, "HSE06": 18.9}, "η": {"r²SCAN": 0.76, "LAK": 0.76, "HSE06": 0.8}}], "other_atoms_within_4_Å": {"columns": "the atom (and its neighbours), its distance from the defect in Å, C_Q in MHz in the perfect film in r²SCAN, the same here in r²SCAN, LAK and HSE06, and η here in r²SCAN", "rows": ["In 21 (4 O and 1 H, was 5 O) 2.26 207 -212 -212 -227 0.22", "In 12 (4 O, was 5 O) 2.36 212 266 264 280 0.88", "O 87 (In2GaZn) 2.54 2.72 2.90 2.68 3.11 0.30", "O 138 (In3) 2.68 5.24 5.04 4.67 5.29 0.85", "In 6 (5 O) 2.82 292 261 256 273 0.12", "O 158 (InZn2) 2.85 4.82 4.37 4.00 4.59 0.59", "O 149 (In3) 2.85 4.76 5.23 4.72 5.55 0.48", "O 72 (In2GaZn) 2.86 2.74 2.68 2.53 2.78 0.90", "O 150 (GaZn2) 2.92 5.28 5.29 4.88 5.48 0.33", "O 85 (In3) 2.94 5.19 5.82 5.31 6.16 0.49", "Zn 46 (4 O) 3.37 18.0 18.2 18.6 18.7 0.28", "O 108 (In3Zn) 3.57 2.18 -2.39 -2.30 2.48 0.95", "In 13 (6 O, was 5 O) 3.69 284 266 264 279 0.43", "In 16 (5 O) 3.72 -137 -158 -157 -165 0.70"]}, "run_times": ["r²SCAN ground state, with core levels and field gradients, in VASP, 2 runs (162 atoms): 502 to 504 s each on 16 vCPUs (AMD EPYC, Intel Xeon).", "LAK ground state, with core levels and field gradients, in VASP (162 atoms): 951 s on 16 vCPUs (Intel Xeon).", "HSE06 ground state, with core levels and field gradients, in VASP (162 atoms): 3,551 s on 16 vCPUs (AMD EPYC)."]}